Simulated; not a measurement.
{"formula": "Zn(NH3)CO3", "space_group": "Pna2_1", "property": "piezoelectric response", "method": {"name": "r²SCAN+rVV10, from the Berry phases and stresses of strained cells, the Born charges and the vibrations at Γ, at 0 K, with the response to a field in r²SCAN", "program": "dft", "known_error": "In our tests of r²SCAN on three crystals like wurtzite, d₃₃ was 2 to 20% from the measured one, and a soft crystal's coefficients, or those whose electrons' and atoms' parts largely cancel, can be much further off."}, "notes": ["The H nuclei's zero-point motion is left out, and can change the response greatly where a hydrogen bond is short or a group of atoms turns easily.", "The coefficients are the independent ones of one domain, in Voigt's notation, with x along a and y in the plane of a and b. e is for a held strain, and d for a free crystal. Both change sign in the inverted crystal.", "The remaining notes are on the crystal's structure and ground state.", "The gap in r²SCAN+rVV10 is typically 20 to 30% too narrow, by our tests."], "caution": "The crystal's structure or ground state is in some doubt; see the notes after the results.", "values": {"largest_longitudinal_e_C_per_m2": 0.29, "largest_longitudinal_d_pC_per_N": 11.9, "largest_shear_d_pC_per_N": 15.4, "size_of_hydrostatic_d_pC_per_N": 10.2, "largest_longitudinal_g_mV_m_per_N": 271, "largest_thickness_coupling_k2_percent": 5.4, "largest_shear_thickness_coupling_k2_percent": 6.0, "largest_clamped_film_e31f_C_per_m2": 0.21, "largest_harvesting_figure_GPa": 1.1, "e_C_per_m2": {"e15": -0.18, "e24": 0.06, "e31": -0.28, "e32": 0.03, "e33": -0.18}, "d_pC_per_N": {"d15": -14.4, "d24": 3.5, "d31": -6.8, "d32": 7.8, "d33": -11.3}, "elastic_constants_GPa": {"C11": 38.7, "C12": 18.5, "C13": 14.4, "C22": 61.1, "C23": 29.0, "C33": 27.2, "C44": 17.2, "C55": 12.3, "C66": 6.0}}, "structure": {"cell": {"a": 9.197, "b": 7.543, "c": 5.256}, "sites": [["Zn", "4a", 0.1425, 0.1826, 0], ["C", "4a", 0.122, 0.8617, 0.2579], ["O", "4a", -0.0148, 0.8935, 0.2242], ["O", "4a", 0.1606, 0.7189, 0.3733], ["O", "4a", 0.2181, 0.9688, 0.1746], ["N", "4a", 0.0606, 0.3456, 0.2606], ["H", "4a", 0.0447, 0.6303, 0.7114], ["H", "4a", 0.0611, 0.2818, 0.4321], ["H", "4a", 0.1099, 0.4656, 0.2863]], "relaxed_in": "r²SCAN+rVV10", "starting_structure": "a calculated one from the Materials Project"}, "ground_state": {"method": "r²SCAN+rVV10", "program": "dft", "energy_above_hull_meV_per_atom": 3, "magnetic_order": "none"}, "notes_on_the_results": {"notes": ["The longitudinal e is largest in size along (x, y, z) = (0.73, 0.00, 0.68), at −0.29 C/m². Of that, +0.18 comes from the electrons with the atoms held, and −0.47 from the atoms' shifts, to which the vibration at 318 cm⁻¹ (56% O, 30% Zn and 11% C, by kinetic energy) gives −0.25.", "A plate's most nearly longitudinal thickness vibration has a coupling k² of up to 5.4%, with the plate's normal along (x, y, z) = (0.67, 0.00, 0.74). Along it, the static permittivity with the cell held is 4.5, and the stiffness against stretching is 35 GPa. A shear thickness vibration's k² is up to 6.0%, with the normal along a. Its motion is along (x, y, z) = (0.00, 0.00, 1.00), with an e of 0.18 C/m² in size and a stiffness at zero field of 12.3 GPa. The static permittivity along that normal is 4.5.", "In a film that its substrate holds in the plane, the transverse coefficient e₃₁,f, which is the charge on its faces for a stretch in the plane, is up to 0.21 C/m² in size, with the film's normal along c. With that normal, e₃₁,f is +0.21 C/m² for a stretch along (x, y, z) = (0.00, 1.00, 0.00), against −0.18 for one across that. Of the +0.21, −0.14 comes from the electrons with the atoms held, and +0.35 from the atoms' shifts, to which the vibration at 291 cm⁻¹ (44% O, 25% Zn and 21% H, by kinetic energy) gives +0.34. The harvesting figure e₃₁,f²/ε is up to 1.1 GPa, with the normal along c, where the film's relative permittivity is 4.7.", "In size, the largest longitudinal d is 11.9 pC/N, along (x, y, z) = (0.54, 0.00, 0.84). The largest voltage coefficient g of a plate with electrodes on its faces, which is d over the free crystal's permittivity, both along its normal, is 271 mV m/N, along (x, y, z) = (0.57, 0.00, 0.82). The largest shear coefficient of any cut is 15.4 pC/N in size, with the field along (x, y, z) = (0.00, 0.56, 0.83), and the shear in a plane that contains the field. The hydrostatic coefficient, which is the polarisation that an equal pressure on all sides gives, is 10.2 pC/N in size. For a field along the polar axis, in whichever sense gives the larger result, the least of the three principal strain coefficients is −7.8 pC/N.", "The remaining notes are on the crystal's structure and ground state.", "The crystal's relaxation moved far from the starting structure."]}, "run_times": {"this_property": ["r²SCAN+rVV10 finite-difference Γ-point phonons with their ground state (36 atoms, 45 k-points): 9.4 min on 16 vCPUs (Intel Xeon).", "r²SCAN DFPT permittivity and Born charges with their ground state (36 atoms, 45 k-points, further k-points of its own for the field's response): 19 s on 16 vCPUs (Intel Xeon).", "r²SCAN+rVV10 single point with Berry-phase polarisation, 7 runs (36 atoms, 60 k-points): 11 to 21 s each on 16 vCPUs (Intel Xeon), summing to 1.9 min.", "Together these used 3.1 vCPU-hours."]}}